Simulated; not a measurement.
{"material": "amorphous Ta₆₃Al₂₄La₁₃ oxide", "nominal_atomic_percent": {"Al": 7.67, "La": 4.15, "O": 68.05, "Ta": 20.13}, "how_its_cells_were_made": "The learned potential PET-MAD-S 1.6 cooled 6 melts of about 100 atoms (starting temperature 4000 to 4400 K) at 88 to 96 K/ps, with its pressure corrected to DFT's, to 45% of their starting temperature, and then to 300 K in a few ps. VASP, in r²SCAN+rVV10 without spin, then relaxed each glass's atoms and volume at 0 K. Springs kept the hot anions from pairing. So fast a quench leaves more disorder than a real glass has, and the composition may really crystallise or unmix.", "cells": 6, "density": {"method": "The volume that VASP's r²SCAN+rVV10 gave after the learned potential's quench.", "known_error": "It was 4% from the measured density (root mean square) in 45 oxide glasses and dense films.", "g_per_cm3": 6.72}, "thermal_conductivity": {"method": "Calculated by the harmonic theory of Allen and Feldman, in r²SCAN+rVV10 without spin, by our plane-wave PAW DFT code. That relaxed each cell's atoms again at its volume, to 0.003 eV/Å, and found its force constants by perturbation theory, at 500 eV and Γ. They were interpolated to 4×4×4 wavevectors, with the long-ranged forces of the Born charges. A mode's diffusivity sums its couplings to the others by the heat flux, and we gave that sum's delta function a Gaussian's standard deviation of 1.1 to 1.2 meV, which is four spacings of the lower half of the modes. The modes have Bose–Einstein statistics, and the structure is frozen at every temperature. Anharmonicity, the long free paths of sound waves, any electrons' heat and a film's interfaces are left out.", "known_error": "It usually reads low, and it failed its check on films. For about 55 bulk oxide glasses at room temperature, it gave a median 0.8 of the measured value, and 0.65 to 1.1 for eight in ten. About a quarter of those were measured as diffusivities, which we multiplied by our own heat capacities. For 19 oxide and nitride films the median was 0.8 too, but that range was 0.5 to 1.6, and it predicted the changes between one laboratory's films no better than assuming none. In–Zn and In–Ga–Zn oxides read 0.45 to 0.75, and no oxide of Hf or Zr could be checked. Other temperatures are nearly unchecked, and the cold values can be much lower still, as Si₃N₄'s was at 100 K.", "numerical_tests": "In tests on three to fourteen oxide cells each, other k-points, a higher cutoff or HSE06 moved the value at 300 K by under 2%. Twice the atoms moved Al₂O₃'s by 2%, and SiO₂'s by −1 ± 8%. VASP's force constants, with our own sum, agreed within 3% in two cells.", "cautions": ["Some of these results are doubtful; see the notes after them."], "at_300_k_w_per_m_k": 0.691, "its_standard_error_over_the_cells": 0.03, "by_cell_at_300_k_w_per_m_k": {"1": 0.801, "2": 0.677, "3": 0.635, "4": 0.64, "5": 0.64, "6": 0.754}, "thermal_diffusivity_at_300_k_mm2_per_s": 0.312, "by_temperature_w_per_m_k": {"100 K": 0.356, "150 K": 0.482, "200 K": 0.574, "250 K": 0.641, "300 K": 0.691, "400 K": 0.756, "500 K": 0.795, "600 K": 0.818}, "notes_on_the_results": {"cautions": ["In cell 2, some interpolated modes away from Γ are imaginary, and are left out."]}}, "minimum_thermal_conductivity": {"method": "Cahill and Pohl's formula, for comparison, with the speeds of sound from Voigt's averages of VASP's r²SCAN+rVV10 elastic constants. For those a learned potential proposed how the ions follow a strain.", "known_error": "For about 75 oxides and nitrides, the value at 300 K was a median 1.0 times the measured one, and 0.7 to 1.6 for eight in ten. Such cells' Young's moduli average about a fifth under the measured ones, so the speeds are probably a tenth low.", "longitudinal_and_transverse_speeds_km_per_s": [4.23, 2.33], "at_300_k_w_per_m_k": 0.8, "at_high_temperature_w_per_m_k": 0.87}, "thermodynamics": {"method": "Our harmonic sums over the same r²SCAN+rVV10 modes of our DFT code, at constant volume.", "known_error": "They weren't checked against measurements. They leave out anharmonicity, expansion, the glass transition and the configurational entropy.", "heat_capacity_j_per_g_k": {"100 K": 0.14, "150 K": 0.206, "200 K": 0.258, "250 K": 0.299, "300 K": 0.329, "400 K": 0.37, "500 K": 0.395, "600 K": 0.41}, "vibrational_entropy_at_300_k_j_per_k_and_mole_of_atoms": 19.7, "zero_point_energy_mev_per_atom": 73.6}, "vibrations": {"method": "Our sums over the same harmonic r²SCAN+rVV10 modes and Allen–Feldman diffusivities of our DFT code, with the cells pooled. A participation ratio is 1 where all atoms share a mode's energy equally.", "known_error": "They weren't checked against measurements. In four cells of various glasses, VASP's wavenumbers agreed within about 5 cm⁻¹ (root mean square). So small a cell describes the lowest band poorly, and overstates a localised mode's participation ratio.", "columns": ["per cent of the modes", "their mean diffusivity in mm²/s", "per cent of the conductivity at 300 K", "their mean participation ratio at Γ", "per cent of the infrared intensity at Γ, by the Born charges of every cell"], "by_wavenumber_per_cm": {"0 to 100": [10.7, 0.503, 23.5, 0.22, 0.9], "100 to 200": [16.9, 0.338, 24.2, 0.32, 4.9], "200 to 300": [15.7, 0.296, 18.2, 0.39, 11.5], "300 to 400": [13.6, 0.296, 14.2, 0.37, 13.0], "400 to 500": [11.0, 0.215, 7.3, 0.27, 11.4], "500 to 600": [8.9, 0.173, 4.0, 0.19, 16.5], "600 to 700": [7.8, 0.233, 3.8, 0.2, 18.7], "700 to 800": [6.3, 0.279, 2.9, 0.2, 13.7], "800 to 900": [4.8, 0.238, 1.5, 0.17, 5.8], "900 to 1000": [3.5, 0.144, 0.5, 0.1, 2.8], "1000 to 1100": [0.6, 0.036, 0.0, 0.04, 0.7], "1100 to 1200": [0.1, 0.009, 0.0, 0.02, 0.1]}}, "dielectric_response": {"method": "Perturbation theory in r²SCAN+rVV10 by our DFT code, on a shifted 2×2×2 mesh, with the ions' part from the harmonic modes at Γ. One soft mode can dominate that part in a cell, so these are medians over every cell.", "known_error": "These weren't themselves checked against measurements. In 356 oxide cells both constants were a median 2% above those of a method in VASP, whose static constant erred by about 25% against measured oxides. That one was 1.6 to 1.8 times too high for five of nine films with much La or Zr, and only 0.4 to 0.6 of the four highest measured constants, those of Nb₂O₅, SrTa₂O₆, LaLuO₃ and a bismuth borate.", "electronic_dielectric_constant": 3.81, "static_dielectric_constant": 17.1, "mean_born_charges_e": {"Al": 3.14, "La": 4.37, "O": -2.28, "Ta": 5.62}}, "run_times": ["r²SCAN+rVV10 relaxation, perturbation theory with a field and Allen–Feldman sums in our DFT code, 6 runs (100 to 101 atoms): 548 to 601 s each on 16 vCPUs (AMD EPYC)."]}